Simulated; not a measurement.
{"formula": "Ca2Co7P4", "space_group": "Pmn2_1", "property": "relaxed structure and formation energy", "method": {"name": "r²SCAN", "program": "dft", "known_error": "On magnetic metals in our tests, it missed measured formation enthalpies by 0.08 eV per atom and volumes by 2% on average. Its competing phases and elements may have used any of our builds. Put on one zero, their energies agreed within 0.13 meV per atom in nine of ten, but about one magnetic run in fifty ended in another state."}, "notes": ["A learned potential took the relaxation's first steps, and DFT finished it. No distortion of lower symmetry was looked for, except any that an order of spins or orbitals brings, so the crystal may be unstable against one.", "The hull is built from a list of measured and predicted phases of these elements, in the same method. Most of those were relaxed by a learned potential and then loosely by DFT, which in a few left the potential's cell as it was.", "In our tests the cohesive energies of 22 transition metals missed by 0.4 eV per atom on average, and a compound carries its elements' errors in proportion.", "The states at the Fermi level are averaged over about 0.1 eV.", "A label such as Ca1 counts that element's sites, in the structure's order.", "The formation energy is relative to fcc Ca, ferromagnetic fcc Co (lower in r²SCAN than its usual form) and black P (measured enthalpies usually start from red P or else from white P, which lies higher).", "Our list of phases has no other structure of this formula, so none was compared.", "r²SCAN puts the magnetic metals Cr, Fe and Co too low in energy beside many of their compounds, so one that has been made can seem unstable, most of all where that element is among its competing phases. In our tests, the formation energies of CoSb, Co₂P, Zr₂Co, HfCo₂, FeGe, FeSi and Cr₃Si lay about 0.1 to 0.2 eV per atom above measured ones, but those of Pt's alloys with Cr or Fe (CrPt₃, FePt, FePt₃ and Fe₃Pt) lay about as far below.", "r²SCAN can give a metal moments that are too large, or that the real one lacks, and can choose the wrong order."], "values": {"formation_energy_eV_per_atom": -0.615, "energy_above_hull_meV_per_atom": 45, "cohesive_energy_eV_per_atom": 4.52, "band_gap_eV": 0.0, "states_at_fermi_level_per_eV_per_atom": 0.51, "unenhanced_sommerfeld_coefficient_mJ_per_K2_per_mol_of_atoms": 1.2, "density_g_per_cm3": 6.05, "volume_Å3_per_atom": 13.01, "magnetic_order": "antiferromagnetic", "kind_of_order_is_decided_in_this_method": true, "net_moment_μB_per_formula_unit": 0.0, "dimensions_of_bonding": 3, "is_polar": true, "nearest_neighbours_Å": {"Co–P": 2.11, "Ca–P": 2.8}, "neighbours": {"Ca1": "6 P (2 at 2.80 and 4 at 2.85 Å) [CaP₆ trigonal prism; 1 more P at 3.65 Å]", "Ca2": "5 P (1 at 2.86, 2 at 2.96 and 2 at 3.01 Å) and 7 Co at 2.97 to 3.03 Å", "Co1 and Co6": "4 P at 2.22 to 2.31 Å and 5 Co at 2.38 to 2.62 Å [CoP₄ tetrahedron, angles 103 to 124°]", "Co2": "4 P (1 at 2.23, 1 at 2.24 and 2 at 2.25 Å) and 4 Co (2 at 2.56 and 2 at 2.57 Å) [CoP₄ tetrahedron]", "Co3": "3 P (1 at 2.20 and 2 at 2.40 Å) and 6 Co at 2.46 to 2.83 Å [1 more P at 3.13 Å]", "Co4": "3 P (1 at 2.12 and 2 at 2.20 Å) and 6 Co at 2.54 to 2.83 Å", "Co5": "4 P (1 at 2.25, 2 at 2.41 and 1 at 2.56 Å) and 3 Co (1 at 2.54 and 2 at 2.61 Å) [CoP₄ tetrahedron, uneven bonds, angles 98 to 115°]", "Co7": "3 P (1 at 2.11 and 2 at 2.28 Å) and 7 Co at 2.38 to 2.59 Å [1 more P at 3.06 Å]", "P1": "7 Co at 2.12 to 2.28 Å and 2 Ca at 2.85 Å", "P2": "6 Co (3 at 2.20, 1 at 2.31 and 2 at 2.41 Å) and 3 Ca (1 at 2.86 and 2 at 3.01 Å)", "P3": "5 Co (1 at 2.22, 3 at 2.25 and 1 at 2.56 Å) and 4 Ca (2 at 2.85 and 2 at 2.96 Å)", "P4": "7 Co at 2.11 to 2.40 Å and 2 Ca at 2.80 Å"}, "shortest_distances_of_other_pairs_Å": {"Ca–Co": 2.93, "Ca–Ca": 3.62}, "lowest_mixture_of_other_formulas": [{"formula": "CaCo2P2", "space_group": "I4/mmm", "share_of_atoms": 0.769, "formation_energy_eV_per_atom": -0.858, "structure_is_from": "the Materials Project"}, {"formula": "Co", "share_of_atoms": 0.231}], "energy_above_that_mixture_meV_per_atom": 45}, "structure": {"cell": {"a": 3.625, "b": 9.142, "c": 10.211}, "sites": [["Ca", "2a", 0, 0.0588, 0], ["Ca", "2a", 0, 0.4338, 0.2133], ["Co", "2a", 0, 0.0665, 0.6953], ["Co", "2a", 0, 0.0979, 0.2964], ["Co", "2a", 0, 0.3169, 0.783], ["Co", "2a", 0, 0.4134, 0.52], ["Co", "2a", 0, 0.6849, 0.4674], ["Co", "2a", 0, 0.7327, 0.8889], ["Co", "2a", 0, 0.7486, 0.1219], ["P", "2a", 0, 0.1822, 0.5009], ["P", "2a", 0, 0.4853, 0.9369], ["P", "2a", 0, 0.8211, 0.6869], ["P", "2a", 0, 0.8527, 0.3062]], "relaxed_in": "r²SCAN", "before_relaxation": {"source": "a guess, made by putting other elements into another crystal's structure, and relaxing or resizing it with learned potentials", "space_group": "Pmn2_1", "cell": {"a": 3.642, "b": 9.071, "c": 10.232}, "sites": [["Ca", "2a", 0, 0.0624, 0], ["Ca", "2a", 0, 0.4336, 0.2152], ["Co", "2a", 0, 0.0665, 0.6945], ["Co", "2a", 0, 0.0954, 0.2966], ["Co", "2a", 0, 0.3139, 0.7854], ["Co", "2a", 0, 0.4147, 0.5246], ["Co", "2a", 0, 0.6742, 0.4679], ["Co", "2a", 0, 0.7347, 0.8897], ["Co", "2a", 0, 0.7472, 0.1204], ["P", "2a", 0, 0.1798, 0.5001], ["P", "2a", 0, 0.4866, 0.9352], ["P", "2a", 0, 0.8201, 0.6873], ["P", "2a", 0, 0.8479, 0.3062]]}}, "notes_on_the_results": {"notes": ["Through its 6 P, Ca1 shares faces with 2 Ca, edges with 1 Ca and 11 Co, and corners with 2 Ca (Ca–P–Ca 139°) and 16 Co. Through its 5 P, Ca2 shares edges with 3 Ca and 7 Co, and corners with 6 Ca (Ca–P–Ca 139 to 142°) and 14 Co. Through its 3 to 4 P, each Co shares edges with 1 to 5 Ca and 3 to 5 Co, and corners with 2 to 6 Ca and 10 to 14 Co (Co–P–Co 68 to 147°).", "The relaxed crystal is itself among the listed phases, one built by analogy with a form of Ca₂Ni₇P₄."]}, "run_times": {"relaxation_and_ground_state": ["The learned potential PET-OMat, first guess at the structure, which DFT may not use (26 atoms): 8 s on 4 vCPUs (Intel Xeon).", "r²SCAN single point (26 atoms, 32 k-points, spin-polarised): 2.5 min on 4 vCPUs (Intel Xeon).", "r²SCAN single point, 51 runs: from 28 s (26 atoms, 144 k-points, light settings) to 18 min (52 atoms, 72 k-points, spin-polarised, light settings) on 16 vCPUs (Intel Xeon), summing to 3.2 h.", "r²SCAN relaxation, 3 runs (spin-polarised): from 3.6 min (52 atoms, 72 k-points, 5 steps) to 6.8 min (52 atoms, 72 k-points, 8 steps) on 16 vCPUs (Intel Xeon), summing to 15 min.", "r²SCAN single point with band energies (52 atoms, 144 k-points, bands at 102 k-points, spin-polarised): 11 min on 16 vCPUs (Intel Xeon).", "Together these used 58 vCPU-hours."]}}